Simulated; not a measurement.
{"formula": "Sr2RhIrGa4", "space_group": "Amm2", "property": "optical response and colour of a metal", "method": {"name": "r²SCAN", "program": "dft", "known_error": "In our tests on 21 metals, its reflectance near 633 nm missed the measured one by 4 percentage points in the median, but by 19 to 28 in copper, TiN and AuAl₂, and in an earlier test by 38 in VN."}, "notes": ["The spectrum is that of independent particles, without local fields or spin–orbit coupling. The free electrons' damping isn't calculated, but taken as 0.1 eV. The transitions between bands are smeared by 0.1 eV, and their lifetimes, which would smooth peaks and dips, are left out.", "A reflectance is a flat surface's at normal incidence, and the colour is that of its mirror reflection in daylight. They and ε are means over polarisations. The film is free-standing and has that mean ε, and the sunlight is AM1.5G. The sphere is far smaller than the wavelength, and a value for a range is a mean over photon energy.", "The lowest plasmon is taken as the first energy at which ε₁ rises through zero with an ε₂ under 2, or under 5 if that zero is sharp. The strongest peak of energy loss can lie far higher. Over 8 eV ε₁ often grazes zero, so the plasmon can be many eV wide, and another zero could have counted. Its energy hasn't been tested against measurement."], "structure": {"cell": {"a": 7.284, "b": 4.17, "c": 11.255}, "sites": [["Sr", "2a", 0, 0, 0], ["Sr", "2b", 0.5, 0, 0.1082], ["Rh", "2a", 0, 0, 0.2694], ["Ir", "2b", 0.5, 0, 0.8368], ["Ga", "4c", 0.1915, 0, 0.7281], ["Ga", "4c", 0.3072, 0, 0.3786]], "relaxed_in": "r²SCAN", "starting_structure": "a calculated one from the Open Quantum Materials Database"}, "values": {"unscreened_plasma_energy_of_free_electrons_eV": 4.48, "least_unscreened_plasma_energy_over_polarisations_eV": 2.72, "polarisation_of_plasmon_and_onset": "along b", "lowest_plasmon_eV": 13.13, "interband_onset_eV": null, "reflectance_percent": {"450 nm": 39, "550 nm": 56, "633 nm": 64, "650 nm": 65}, "permittivity_at_633_nm": {"ε1": -7.9, "ε2": 11}, "interband_ε2": {"0.5 eV": 48, "0.75 eV": 34, "1 eV": 29, "1.25 eV": 25, "1.5 eV": 20, "2 eV": 10, "3 eV": 7.1, "5 eV": 5.2}, "plasmonic_quality_−ε1/ε2_at_633_nm": 0.73, "colour_CIELAB": {"L*": 80, "a*": 1, "b*": 17, "C*": 17}, "sunlight_absorbed_by_an_opaque_piece_percent": 40, "daylight_through_a_10_nm_film_percent": 42, "width_of_hyperbolic_range_eV": 0.0, "absorption_of_a_small_sphere_in_water_um2_per_um3": {"400 to 700 nm": 28, "700 to 1350 nm": 5.7}, "mean_interband_ε2_from_800_to_2500_nm": 30}, "ground_state": {"method": "r²SCAN", "program": "dft", "energy_above_hull_meV_per_atom": 44, "magnetic_order": "none"}, "notes_on_the_results": {"notes": ["The free electrons' plasma energy is 4.48 eV (4.9 along a, 5.3 along b and 2.7 along c). The plasmon is given for light polarised along b, where the crystal conducts best. That polarisation's ε₁ first rises through zero at 3.52 eV, but with an ε₂ of 6.7 that is too damped to count as a plasmon. The lowest zero that is sharp, or has little loss, is the plasmon at 13.13 eV.", "Up to 8 eV, the mean ε₂ of the transitions between bands has local peaks of 8.5 at 3.8 eV and 5.6 at 6.6 eV. For light polarised along b, the ε₂ of the transitions between bands is already over 1 at 0.3 eV, the lowest energy that is looked at, so no onset is given. A clear window, in which it stays under 1 just above the plasmon, is looked for only where the plasmon lies under 5 eV.", "At 633 nm, by axis, ε is −10 + 9.9i along a, −16 + 8.9i along b and 2.5 + 14i along c. Depending on the polarisation, it reflects 69% along a, 80% along b and 45% along c, a contrast of 35 points.", "The absorption of a small sphere of it in water has no strong, clear peak between 0.5 and 5 eV, but rises to 76 μm² per μm³ by 5 eV. The sphere's plasmon needs ε₁ near −3.5 and a small ε₂.", "From 3.70 eV to 5.97 eV, ε₁ is negative for one polarisation and positive for another, and that is the widest of several such stretches. But to count as hyperbolic it has to be larger in size than ε₂ in both, and no such range is 0.05 eV wide. Within that stretch it comes nearest at 5.25 eV, where ε is −1.4 + 4.2i along a, 0.27 + 5.5i along b and 1.6 + 4.6i along c."]}, "run_times": {"this_property": ["r²SCAN single point with independent-particle optics (8 atoms, 384 k-points, 124 bands, k·p interpolation between the k-points): 3.3 min on 4 vCPUs (AMD EPYC)."]}}